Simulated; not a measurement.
{"material": "amorphous Al₀.₅Si₀.₅O₁.₂₇N₀.₃₂ on monolayer MoSe₂", "family": "amorphous insulators on monolayer channels", "design": {"channel": "MoSe2", "host": "Si", "guest": "Al", "share": 0.5, "nitrogen": 0.2}, "what": "one cell of amorphous Al₀.₅Si₀.₅O₁.₂₇N₀.₃₂", "formula": "Al24N16O60Si24", "method": "Quenched from the melt with the learned potential PET-MAD, which also gave the vibrations, and relaxed with its cell in r²SCAN (our DFT code). The gap with vibrations is from one snapshot, so its difference from the gap at rest is noisy. A gap is at Γ. It passes over one filled level for every 20 anions, and up to as many empty ones that are spread over fewer than ten atoms. The optical permittivity is from r²SCAN in VASP.", "check_against_measurements": {"summary": "This method failed its check, against 20 barriers for holes by photoemission on MoS₂ and WS₂ of one or more layers. A change of insulator was 1.31 eV off (root mean square), where 0.5 was allowed and predicting no change gives 1.28. The values were 1.0 eV off, and the worst, one each of TiO₂ and ZnO, 2.5 eV. Three changes of channel on silica were 0.95 eV off, against 0.57. Six conduction edges by internal photoemission were from 0.4 eV too low to 1.4 eV too high. These figures are from before hydrogen was tethered to the anions in the melt. The channel's gap, which the barrier for electrons subtracts, is unchecked, as are the density, the permittivity and the bonds.", "properties": {}}, "caveats": ["By our own rule, a cell is partly crystallised if its cations' strongest Bragg peak is over half a perfect crystal's. Glassy ones have 0.15 to 0.4 of it, and some lie between.", "The hybrid's gaps of these glasses can miss those of real films by about 2 eV either way. Silica's is 9.9 eV against a measured 8.9 (Afanas'ev and Stesmans, 2000)."], "quench_ps": 13.8, "partly_crystallised": false, "density_g_cm3": 2.526, "optical_permittivity_zz": 2.595, "gap_ev": {"r2scan": 4.261, "hse06": 5.235, "dielectric_dependent_pbe0": 7.228, "dielectric_dependent_pbe0_with_vibrations": 7.142}, "cations": {"Al": {"anions_around": 4.125, "median_bond_angstrom": 1.825}, "Si": {"anions_around": 4.0, "median_bond_angstrom": 1.648}}, "largest_force_left_ev_angstrom": 0.04, "structure_from_learned_potential": {"lattice_angstrom": [[11.797, 0.0, 0.0], [0.0, 11.797, 0.0], [0.0, 0.0, 11.797]], "sites_fractional": [["Al", 0.8577, 0.5704, 0.3468], ["O", 0.6814, 0.1862, 0.2607], ["O", 0.2415, 0.9167, 0.4807], ["O", 0.9276, 0.9941, 0.9546], ["Si", 0.6374, 0.3598, 0.5953], ["Al", 0.3435, 0.364, 0.7494], ["O", 0.0626, 0.1097, 0.6069], ["Si", 0.7707, 0.4803, 0.0049], ["Si", 0.9824, 0.3311, 0.0889], ["Si", 0.2229, 0.7967, 0.1914], ["Si", 0.4341, 0.1412, 0.0712], ["O", 0.6171, 0.7043, 0.4723], ["O", 0.0767, 0.4915, 0.5583], ["O", 0.6576, 0.437, 0.0653], ["O", 0.3211, 0.397, 0.2779], ["Al", 0.8028, 0.1567, 0.6967], ["Si", 0.8671, 0.9568, 0.0696], ["O", 0.147, 0.7542, 0.0881], ["Al", 0.4433, 0.9313, 0.2227], ["Si", 0.4597, 0.7104, 0.1176], ["N", 0.1261, 0.7117, 0.4849], ["Si", 0.1439, 0.4455, 0.9254], ["O", 0.4082, 0.5061, 0.8031], ["N", 0.363, 0.8131, 0.1647], ["O", 0.5332, 0.0859, 0.7623], ["O", 0.1024, 0.3738, 0.0377], ["O", 0.7121, 0.2607, 0.6548], ["Si", 0.1663, 0.6978, 0.9629], ["O", 0.2376, 0.3719, 0.8552], ["O", 0.0295, 0.4731, 0.8564], ["O", 0.2715, 0.5784, 0.543], ["O", 0.4372, 0.5181, 0.4102], ["O", 0.7026, 0.4799, 0.6299], ["Si", 0.7597, 0.5785, 0.7711], ["O", 0.9443, 0.9774, 0.1784], ["O", 0.0894, 0.3111, 0.6748], ["O", 0.85, 0.6747, 0.835], ["N", 0.5894, 0.7837, 0.1202], ["O", 0.9827, 0.3316, 0.2248], ["Al", 0.4016, 0.2651, 0.5435], ["Si", 0.4052, 0.0867, 0.7073], ["N", 0.4076, 0.1113, 0.5678], ["N", 0.5537, 0.2237, 0.0502], ["Si", 0.4865, 0.0874, 0.4492], ["Al", 0.9797, 0.0108, 0.5362], ["Al", 0.7128, 0.9692, 0.5427], ["O", 0.4508, 0.7681, 0.7804], ["Al", 0.0632, 0.6874, 0.3437], ["Al", 0.9892, 0.5996, 0.7936], ["Si", 0.0581, 0.1866, 0.7145], ["O", 0.0013, 0.0029, 0.3906], ["O", 0.7915, 0.6151, 0.049], ["O", 0.4716, 0.8592, 0.5648], ["N", 0.3938, 0.7504, 0.4126], ["O", 0.0381, 0.8895, 0.5958], ["Al", 0.6123, 0.2845, 0.3424], ["O", 0.6157, 0.9111, 0.8908], ["O", 0.4674, 0.6203, 0.6036], ["Si", 0.0207, 0.9247, 0.2826], ["Al", 0.9734, 0.1288, 0.9144], ["O", 0.8794, 0.5487, 0.6922], ["N", 0.7599, 0.6746, 0.2885], ["O", 0.4413, 0.6552, 0.9945], ["O", 0.3504, 0.2083, 0.7649], ["Al", 0.3689, 0.5309, 0.9525], ["Al", 0.004, 0.3959, 0.3531], ["O", 0.9784, 0.7949, 0.2987], ["Al", 0.2664, 0.1137, 0.8586], ["Al", 0.5973, 0.8019, 0.7773], ["N", 0.2859, 0.3659, 0.5865], ["O", 0.0035, 0.5547, 0.3137], ["O", 0.7645, 0.8621, 0.4561], ["O", 0.6602, 0.9155, 0.6882], ["Si", 0.4337, 0.4868, 0.2788], ["O", 0.6174, 0.063, 0.4819], ["Si", 0.4013, 0.2829, 0.2731], ["O", 0.2472, 0.7939, 0.6538], ["Al", 0.2716, 0.6676, 0.4196], ["Al", 0.7281, 0.7182, 0.1475], ["N", 0.5223, 0.3723, 0.2342], ["Si", 0.5424, 0.3641, 0.083], ["Si", 0.4911, 0.7267, 0.5153], ["O", 0.7332, 0.0074, 0.0814], ["O", 0.6607, 0.3527, 0.4593], ["Al", 0.6437, 0.1255, 0.1365], ["O", 0.9534, 0.2099, 0.0317], ["Al", 0.3991, 0.4867, 0.5521], ["Al", 0.8313, 0.5083, 0.558], ["O", 0.754, 0.4794, 0.8695], ["Al", 0.6061, 0.9173, 0.0435], ["N", 0.3207, 0.9948, 0.7745], ["Al", 0.4897, 0.6207, 0.7526], ["O", 0.3321, 0.1211, 0.9869], ["O", 0.8724, 0.439, 0.4276], ["O", 0.8351, 0.0504, 0.5879], ["O", 0.8335, 0.8178, 0.062], ["Si", 0.64, 0.0114, 0.7916], ["O", 0.2045, 0.6867, 0.2832], ["O", 0.4506, 0.5995, 0.205], ["Si", 0.1426, 0.3667, 0.5593], ["O", 0.2342, 0.7881, 0.8902], ["O", 0.0286, 0.6898, 0.929], ["O", 0.9304, 0.1859, 0.7743], ["N", 0.6407, 0.6571, 0.7671], ["Si", 0.1411, 0.6093, 0.5888], ["O", 0.8307, 0.6416, 0.4835], ["O", 0.748, 0.0843, 0.8142], ["N", 0.4333, 0.9807, 0.3664], ["Al", 0.3125, 0.8405, 0.778], ["O", 0.4331, 0.4192, 0.0259], ["O", 0.1156, 0.1403, 0.8387], ["Al", 0.8885, 0.7093, 0.972], ["O", 0.157, 0.9077, 0.2442], ["O", 0.8793, 0.4164, 0.0503], ["O", 0.0996, 0.3219, 0.4377], ["N", 0.463, 0.2264, 0.3929], ["Si", 0.1576, 0.8383, 0.5622], ["O", 0.0998, 0.6461, 0.7102], ["Si", 0.7402, 0.7332, 0.4214], ["Si", 0.3747, 0.8866, 0.46], ["N", 0.5127, 0.0215, 0.1162], ["O", 0.3657, 0.1868, 0.1854], ["N", 0.2181, 0.5643, 0.9652], ["N", 0.4942, 0.3689, 0.6199]]}, "structure_after_r2scan": {"lattice_angstrom": [[11.74, 0.399, 0.169], [0.399, 11.828, 0.087], [0.169, 0.087, 11.877]], "sites_fractional": [["Al", 0.8692, 0.5721, 0.3522], ["O", 0.6745, 0.1702, 0.2536], ["O", 0.2339, 0.9214, 0.4774], ["O", 0.9298, 0.9966, 0.961], ["Si", 0.6428, 0.3529, 0.5828], ["Al", 0.3493, 0.3645, 0.7472], ["O", 0.0463, 0.1147, 0.6046], ["Si", 0.7747, 0.4763, 0.017], ["Si", 0.9991, 0.3285, 0.0941], ["Si", 0.2213, 0.7966, 0.1912], ["Si", 0.4282, 0.1476, 0.0687], ["O", 0.6233, 0.712, 0.4772], ["O", 0.0793, 0.4987, 0.5655], ["O", 0.6619, 0.4281, 0.0732], ["O", 0.3115, 0.4047, 0.2684], ["Al", 0.8013, 0.1488, 0.7024], ["Si", 0.8637, 0.9522, 0.0705], ["O", 0.1491, 0.7539, 0.0899], ["Al", 0.4369, 0.9316, 0.2191], ["Si", 0.4597, 0.7124, 0.1146], ["N", 0.1329, 0.7134, 0.4841], ["Si", 0.1511, 0.4509, 0.9282], ["O", 0.4157, 0.5059, 0.8003], ["N", 0.3602, 0.8175, 0.1627], ["O", 0.5367, 0.0831, 0.7516], ["O", 0.1135, 0.3799, 0.0415], ["O", 0.7117, 0.2565, 0.6572], ["Si", 0.1655, 0.703, 0.9627], ["O", 0.2436, 0.374, 0.854], ["O", 0.0334, 0.4803, 0.8632], ["O", 0.2762, 0.586, 0.5645], ["O", 0.4006, 0.5272, 0.4026], ["O", 0.702, 0.4705, 0.6048], ["Si", 0.765, 0.5839, 0.7892], ["O", 0.929, 0.9747, 0.1824], ["O", 0.0838, 0.3102, 0.6755], ["O", 0.8485, 0.6768, 0.8457], ["N", 0.5874, 0.7814, 0.1187], ["O", 0.0014, 0.3291, 0.2293], ["Al", 0.4026, 0.265, 0.5428], ["Si", 0.4068, 0.0842, 0.7035], ["N", 0.4028, 0.1112, 0.5652], ["N", 0.5489, 0.2237, 0.0491], ["Si", 0.4795, 0.0831, 0.4442], ["Al", 0.973, 0.0155, 0.5334], ["Al", 0.7126, 0.9693, 0.541], ["O", 0.4474, 0.7646, 0.7721], ["Al", 0.0716, 0.6865, 0.3465], ["Al", 0.9888, 0.6038, 0.7957], ["Si", 0.0504, 0.1869, 0.7138], ["O", 0.9902, 0.0074, 0.3883], ["O", 0.7924, 0.6109, 0.0573], ["O", 0.4633, 0.8624, 0.5625], ["N", 0.3954, 0.7525, 0.4135], ["O", 0.0319, 0.8922, 0.5924], ["Al", 0.6074, 0.27, 0.3384], ["O", 0.6098, 0.904, 0.8861], ["O", 0.4765, 0.6162, 0.5951], ["Si", 0.0115, 0.9251, 0.2841], ["Al", 0.9796, 0.1271, 0.9193], ["O", 0.8736, 0.5466, 0.6997], ["N", 0.7665, 0.6767, 0.2936], ["O", 0.441, 0.6601, 0.993], ["O", 0.3532, 0.2085, 0.7617], ["Al", 0.3751, 0.5386, 0.9484], ["Al", 0.0175, 0.3952, 0.3546], ["O", 0.9796, 0.7951, 0.3046], ["Al", 0.2686, 0.1207, 0.8571], ["Al", 0.5914, 0.7982, 0.7736], ["N", 0.287, 0.3691, 0.5923], ["O", 0.0172, 0.5543, 0.3187], ["O", 0.7692, 0.864, 0.4532], ["O", 0.6613, 0.9064, 0.6841], ["Si", 0.422, 0.4884, 0.2714], ["O", 0.612, 0.0577, 0.4741], ["Si", 0.394, 0.2864, 0.2709], ["O", 0.2421, 0.8027, 0.6554], ["Al", 0.2868, 0.6564, 0.4207], ["Al", 0.7281, 0.7177, 0.1548], ["N", 0.516, 0.3698, 0.2349], ["Si", 0.5438, 0.3629, 0.0844], ["Si", 0.4926, 0.7301, 0.5147], ["O", 0.7257, 0.0001, 0.0733], ["O", 0.6645, 0.3291, 0.4492], ["Al", 0.6347, 0.1167, 0.1319], ["O", 0.9801, 0.2092, 0.0352], ["Al", 0.3985, 0.4873, 0.5539], ["Al", 0.8345, 0.5095, 0.562], ["O", 0.7599, 0.4813, 0.8825], ["Al", 0.6015, 0.9136, 0.0382], ["N", 0.3259, 0.9971, 0.7772], ["Al", 0.494, 0.6166, 0.7434], ["O", 0.3281, 0.1332, 0.9853], ["O", 0.8835, 0.4402, 0.4308], ["O", 0.8278, 0.0475, 0.5891], ["O", 0.8349, 0.8139, 0.0678], ["Si", 0.6414, 0.0017, 0.7869], ["O", 0.2139, 0.6861, 0.2841], ["O", 0.4518, 0.5999, 0.202], ["Si", 0.1451, 0.3701, 0.5663], ["O", 0.2295, 0.793, 0.8886], ["O", 0.0285, 0.6961, 0.9315], ["O", 0.9237, 0.1838, 0.7818], ["N", 0.641, 0.6524, 0.7661], ["Si", 0.1401, 0.6147, 0.5919], ["O", 0.8397, 0.6436, 0.4874], ["O", 0.7473, 0.0683, 0.814], ["N", 0.4278, 0.9814, 0.3622], ["Al", 0.3079, 0.845, 0.7754], ["O", 0.4378, 0.428, 0.0271], ["O", 0.1157, 0.1394, 0.8332], ["Al", 0.8897, 0.703, 0.9815], ["O", 0.1486, 0.9089, 0.2416], ["O", 0.8859, 0.4103, 0.0611], ["O", 0.1139, 0.3265, 0.444], ["N", 0.4548, 0.225, 0.3892], ["Si", 0.1557, 0.8402, 0.559], ["O", 0.0886, 0.6584, 0.7083], ["Si", 0.7466, 0.7368, 0.4241], ["Si", 0.3692, 0.8889, 0.4561], ["N", 0.5049, 0.0213, 0.1115], ["O", 0.3593, 0.1948, 0.1841], ["N", 0.2213, 0.5679, 0.961], ["N", 0.4964, 0.3661, 0.6093]]}, "run_times": ["r²SCAN and HSE06 on the channel in our DFT code, 2 runs (3 to 12 atoms): 10 to 58 s each on 16 vCPUs (AMD EPYC).", "melt, quench and vibrations of the glass with PET-MAD, 6 runs (124 atoms): 2,225 to 3,241 s each on 4 vCPUs (AMD EPYC).", "r²SCAN relaxation of the glass in our DFT code, 6 runs (124 atoms): 115 to 308 s each on 16 vCPUs (AMD EPYC, Intel Xeon).", "levels of the glass in our DFT code, once with HSE06 and twice with dielectric-dependent PBE0, 6 runs (124 atoms): 202 to 381 s each on 16 vCPUs (AMD EPYC, Intel Xeon).", "melt and quench of the film with PET-MAD, 16 runs (157 atoms): 2,456 to 3,215 s each on 4 vCPUs (AMD EPYC).", "relaxation of the sheet on the film with PET-MAD and D3, 16 runs (193 atoms): 375 to 791 s each on 4 vCPUs (AMD EPYC).", "r²SCAN+rVV10 relaxation of the stack in our DFT code, 16 runs (193 atoms): 83 to 189 s each on 16 vCPUs (AMD EPYC, Intel Xeon)."]}